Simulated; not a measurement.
{"formula": "Ba6Bi3O", "space_group": "Cmc2_1", "property": "magnetic ground state among collinear orders", "method": {"name": "r²SCAN+rVV10", "program": "dft", "known_error": "On metals with no moment on V to Ni or in an f shell in our tests, it told rightly whether a magnet has a net moment or is an antiferromagnet in 4 of 7, gave moments to 7 of 18 that have no magnetic order, and made weak magnets' moments several times too large. Its competing phases and elements may have used one too. Put on one zero, their energies agreed within 0.13 meV per atom in nine of ten, but about one magnetic run in fifty ended in another state."}, "notes": ["The moments are spins alone, and a site's is that within a sphere whose radius is about 0.4 of its atom's shortest bond.", "A label such as Ba4 counts that element's sites, in the structure's order.", "The values with spin–orbit coupling rest on a further run, with no atom moved and the spins started along c. All the others leave it out.", "No start had opposed spins.", "The polarisation is averaged over about 0.1 eV.", "r²SCAN+rVV10 can give a metal moments that are too large, or that the real one lacks, and can choose the wrong order."], "caution": "Some of these results are doubtful; see the notes after them.", "values": {"magnetic_order": "ferromagnetic", "kind_of_order_is_decided_in_this_method": false, "net_moment_μB_per_formula_unit": 0.83, "magnetisation_T": 0.021, "site_moments_μB": {"Ba4": 0.04}, "spin_polarisation_at_fermi_level_percent": 66, "with_spin_orbit": {"net_spin_moment_μB_per_formula_unit": 0.81}, "without_it_on_the_same_k_points": {"net_spin_moment_μB_per_formula_unit": 0.81}, "list_of_orders": [{"order": "parallel spins", "energy_meV_per_magnetic_atom": 0}, {"order": "no moments", "energy_meV_per_magnetic_atom": 32}]}, "structure": {"cell": {"a": 13.512, "b": 16.732, "c": 8.026}, "sites": [["Ba", "4a", 0, 0.0478, 0], ["Ba", "4a", 0, 0.2126, 0.4359], ["Ba", "8b", 0.1459, 0.2569, 0.9859], ["Ba", "8b", 0.1534, 0.4836, 0.4377], ["Bi", "4a", 0, 0.3767, 0.7173], ["Bi", "8b", 0.1783, 0.105, 0.6691], ["O", "4a", 0, 0.1859, 0.1195]], "relaxed_in": "r²SCAN+rVV10", "starting_structure": "a calculated one from the Alexandria database"}, "ground_state": {"method": "r²SCAN+rVV10", "program": "dft", "energy_above_hull_meV_per_atom": 120}, "notes_on_the_results": {"notes": ["By their coarse meshes of k-points, the list's energies can be several meV off.", "This is the lowest state found from two collinear starts. The list's distances and energies, per magnetic atom, are from rougher runs with fewer k-points, on the structure relaxed from parallel spins. With the two compared states relaxed and with the full k-points, the best other state lies 33 meV per magnetic atom higher. Most of the moment lies outside the spheres of the atoms that count as magnetic, so these energies aren't couplings between those atoms' spins. The atoms that count as magnetic here are 1/3 of the Ba."]}}